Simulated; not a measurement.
{"formula": "VRhSn", "space_group": "F-43m", "property": "dielectric response", "method": {"name": "r²SCAN perturbation theory, at 0 K", "program": "dft", "known_error": "In our tests against measurements, in r²SCAN, electronic permittivities over 5, in transition metals' compounds, were typically 16% too high (12 crystals), and static ones over 40 were from 6 to 130% too high, the largest worst (8, mostly measured at room temperature)."}, "notes": ["In our tests on crystals that have gaps under 1.5 eV and no Pb or Bi, the electronic permittivity was up to 40% off.", "The indices and the reflectance, at normal incidence, hold well below the gap and above the vibrations, and the polarisability is by Clausius and Mossotti's relation.", "The listed frequencies are harmonic, at Γ and transverse, with each degenerate set given once. Stability away from Γ wasn't calculated.", "The static permittivity is for a cell that keeps its shape, so it leaves out any part from a piezoelectric strain.", "The values leave out spin–orbit coupling.", "The remaining notes are on the crystal's structure and ground state.", "In an intermetallic compound, boride, carbide or silicide of a transition metal, the gap in r²SCAN can be too wide as well as too narrow."], "caution": "Some of these results are doubtful; see the notes after them.", "values": {"static_permittivity": 44.4, "electronic_permittivity": 29.8, "ionic_permittivity": 14.6, "refractive_index": 5.46, "principal_refractive_indices": [5.46, 5.46, 5.46], "birefringence": 0.0, "reflectance_below_the_gap": 0.477, "electronic_polarisability_Å3_per_formula_unit": 11.8, "static_permittivity_tensor": [[44.4, 0, 0], [0, 44.4, 0], [0, 0, 44.4]], "electronic_permittivity_tensor": [[29.8, 0, 0], [0, 29.8, 0], [0, 0, 29.8]], "born_charges_e": [{"site": "V", "mean": 4.5}, {"site": "Rh", "mean": -6.05}, {"site": "Sn", "mean": 1.55}], "infrared_active_frequencies_cm-1": [199, 227], "permittivity_that_each_adds": [4.49, 10.1], "other_optical_frequencies_cm-1": [], "highest_polar_longitudinal_frequency_cm-1": 270}, "structure": {"cell": {"a": 6.015}, "sites": [["V", "4a", 0, 0, 0], ["Rh", "4c", 0.25, 0.25, 0.25], ["Sn", "4b", 0.5, 0.5, 0.5]], "relaxed_in": "r²SCAN", "starting_structure": "a calculated one from the Open Quantum Materials Database"}, "ground_state": {"method": "r²SCAN", "program": "dft", "energy_above_hull_meV_per_atom": 69, "magnetic_order": "none"}, "notes_on_the_results": {"notes": ["The k-mesh may be coarse for the vibrations. It wasn't refined further, since a small error in their forces would change the static permittivity by under 4%.", "The least direct gap is only 1.08 eV in r²SCAN, whose gaps are usually too narrow, so the electronic permittivity and the figures that grow with it may be too large. In our tests r²SCAN's ε∞ was 7% above measurement in GaAs, but 29% in Cu₂O, whose band edge has d states.", "Of the 14.6 that the ions add to the mean permittivity, 10.1 comes from the vibration at 227 cm⁻¹ (kinetic energy 62% Rh, 26% Sn and 12% V) and 4.49 from that at 199 cm⁻¹ (69% V and 31% Sn). The polar vibrations' mean frequency, weighted by what each adds and taken over inverse squares, is 217 cm⁻¹.", "The lowest optical vibration's kinetic energy is 69% V and 31% Sn, and the highest one's 62% Rh, 26% Sn and 12% V."]}, "run_times": {"this_property": ["r²SCAN DFPT Γ-point phonons, permittivity and Born charges with their ground state (3 atoms, 432 k-points, 12×12×12 k-mesh for the density and further k-points of its own for the field's response): 31 s on 4 vCPUs (Intel Xeon)."]}}